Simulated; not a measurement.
{"material": "amorphous SiO₂/largely crystalline HfO₂ with an oxide layer of 50% Ce and 50% Te", "family": "dipole layers between amorphous silica and largely crystalline hafnia", "design": {"dopant": "Ce", "codopant": "Te", "share": 50}, "added_cations_1e14_per_cm2": {"Ce": 3.63, "Te": 3.63}, "method": "Learned potentials made this structure. NEP89 quenched the two films, and PET-MAD relaxed them, and then, with every mass set to 25 u, melted the middle of the stack at 5000 K, held it at 3200 K for 4.5 ps, cooled it to 1400 K in 9 ps and then to 100 K, and relaxed it. r²SCAN at 500 eV (PAW, Γ point, dipole correction) then relaxed it for up to 12 steps, towards 0.12 eV/Å. Atoms tagged 0 stayed where the potentials put them, and those tagged 2 moved as one body. The undoped stacks' and crystalline oxides' values were calculated beforehand in the DFT code, with the same PAW files. A threshold shift is the vacuum step of a blank, which is the same stack with a layer of HfO₂, less this stack's.", "check_against_measurements": "This method missed its check: for six elements, differences between mean shifts were 0.32 V off, where 0.25 was allowed and predicting no change gives 0.44. That supports a large change's direction, and not its size. The other quantities are unchecked. No measured shift was compared for Ce. No measured shift was compared for Te.", "limits": "There is no silicon channel, gate metal or fixed charge, and the layer was put at the interface by hand. The potentials have no explicit long-range electrostatics. PET-MAD's energies favour large dipoles more than r²SCAN's do, so it probably exaggerates differences between layers. The slab's free faces can set its gap. The melt's height is fixed by an assumed volume for each oxide, which the added thickness mostly repeats.", "note": "This is one small glass. Its step scatters from glass to glass by 0.6 to 1.2 V, depending on the layer, so only the mean of many is a prediction. A state's shares are as the DFT code divides it among the atoms, and another division would give other shares.", "zero_of_the_shifts": "The blank only adds HfO₂ to HfO₂, which should shift nothing, yet its vacuum step lies 0.26 ± 0.05 V from that of the stack with no layer, for an unknown cause. So the zero of these shifts is unsure by about that much, and those from the blank were mostly more negative than the measured ones.", "threshold_shift_of_all_cells_V": {"mean": -0.607, "standard_error": 0.07, "cells": 121, "mean_from_the_stack_with_no_layer": -0.352}, "r2SCAN": {"vacuum_step_hafnia_less_silica_eV": -1.592, "slab_gap_eV": 1.52, "highest_filled_state_shares": {"O": 0.9, "Si": 0.01, "Hf": 0.02, "Ce": 0.06, "Te": 0.02}, "lowest_empty_state_shares": {"O": 0.03, "Si": 0.0, "Hf": 0.0, "Ce": 0.97, "Te": 0.0}, "threshold_shift_V": 0.004, "largest_force_left_eV_per_angstrom": 0.065, "dopants": {"Ce": {"effective_coordination_number": 4.48, "oxygen_bond_angstrom": 2.189, "share_of_its_oxygens_on_Si": 0.26, "share_of_its_oxygens_on_Hf": 0.68}, "Te": {"effective_coordination_number": 3.22, "oxygen_bond_angstrom": 1.9, "share_of_its_oxygens_on_Si": 0.21, "share_of_its_oxygens_on_Hf": 0.71}}, "Si_O_Si_bridges": 43, "oxygens_on_one_Si": 10, "O_O_bonds": 0}, "structure_from_the_learned_potentials": {"cell_angstrom": [10.5, 10.5, 30.0], "elements": "O Si O O Si O O O O O O O Si Si O O Si Si O O Si O O O O O O Si Si O Si Si O Si Si Si O Si O O O Si Si O O O O O Si Si O O Si Si O O O O O O Si O O O O Si O O O O Si O O O O Hf O O Hf O O O O O O O Hf O O O O O O Hf O O O O Hf O O O Hf Hf O O Hf Hf O O O O O O O O Hf O Hf O Hf Hf O Hf O Hf O Hf O Hf Hf O Hf O O Hf O Hf Hf O O Hf O Hf Ce O Te O O O Te O Te O O Ce Ce Ce O Te O O O O O O O O", "tags": "111010100010011100000100100111111011000101011111000100100001010010110010122222112211112221212122112212111122211111121222122221212111212122211211111111111111111111111111", "positions_angstrom": [[10.033, 8.503, 10.042], [0.74, 8.176, 11.126], [9.934, 2.246, 11.384], [10.174, 3.996, 5.373], [5.405, 2.533, 11.353], [6.128, 1.006, 5.851], [5.455, 1.429, 10.175], [4.032, 7.667, 8.475], [0.287, 7.834, 7.689], [8.171, 8.088, 8.039], [6.057, 1.317, 17.674], [9.475, 1.37, 5.764], [5.433, 10.312, 6.746], [3.183, 4.047, 9.712], [8.529, 0.442, 12.381], [7.46, 9.681, 14.46], [9.619, 8.668, 8.439], [2.504, 10.096, 7.007], [2.319, 4.42, 5.752], [2.261, 8.677, 6.205], [0.765, 8.012, 6.145], [6.989, 6.977, 10.134], [1.303, 0.606, 6.634], [10.314, 9.224, 5.534], [7.916, 8.231, 12.281], [5.412, 8.695, 6.428], [7.575, 3.194, 5.675], [2.7, 2.105, 17.436], [4.826, 9.239, 11.942], [2.555, 5.4, 10.359], [6.83, 7.099, 11.737], [8.374, 1.708, 11.324], [10.209, 4.282, 9.965], [4.936, 7.294, 7.17], [1.963, 5.578, 11.891], [0.592, 3.322, 10.908], [6.409, 2.52, 7.978], [6.594, 1.3, 9.039], [6.242, 6.45, 7.618], [1.965, 2.922, 10.05], [8.523, 5.543, 8.597], [7.549, 9.724, 12.819], [10.264, 0.127, 6.418], [8.032, 1.209, 9.795], [1.092, 4.189, 12.186], [0.754, 6.731, 11.886], [6.867, 5.706, 12.524], [5.323, 7.689, 12.059], [9.132, 2.937, 6.082], [0.816, 5.0, 6.006], [6.099, 10.469, 8.228], [2.152, 8.079, 10.372], [6.217, 2.586, 6.352], [9.75, 4.507, 8.471], [3.164, 1.007, 16.315], [9.269, 3.171, 7.686], [0.504, 5.069, 7.604], [4.152, 6.164, 6.294], [0.719, 6.55, 5.441], [4.343, 9.427, 10.43], [3.755, 4.588, 6.524], [3.602, 2.068, 18.819], [2.544, 9.824, 8.599], [3.454, 4.271, 8.088], [0.789, 9.368, 12.258], [7.463, 6.754, 8.61], [4.578, 3.744, 10.556], [7.076, 2.678, 11.71], [3.888, 0.28, 6.604], [4.923, 3.544, 6.026], [3.295, 8.71, 9.463], [9.679, 10.195, 7.881], [7.152, 0.574, 20.511], [2.735, 2.396, 22.607], [0.009, 2.387, 22.801], [4.139, 7.637, 23.097], [2.767, 0.638, 24.558], [8.019, 0.639, 24.558], [7.866, 2.645, 20.262], [2.591, 3.614, 16.965], [0.003, 5.884, 22.806], [8.013, 4.138, 24.572], [5.771, 2.435, 20.183], [6.349, 4.748, 20.516], [1.718, 9.262, 15.165], [4.696, 9.692, 15.588], [9.386, 4.134, 23.097], [2.763, 4.136, 24.567], [0.328, 0.632, 24.616], [1.043, 9.17, 18.031], [2.726, 5.881, 22.61], [1.261, 6.22, 18.631], [7.976, 5.882, 22.611], [7.955, 5.919, 20.49], [7.986, 2.398, 22.611], [0.01, 9.382, 22.798], [9.097, 9.298, 19.021], [1.299, 7.761, 20.627], [1.477, 2.386, 24.189], [8.016, 7.635, 24.562], [6.287, 6.384, 18.055], [5.574, 7.642, 24.627], [4.136, 0.894, 14.232], [10.417, 7.664, 19.143], [8.966, 4.186, 21.015], [9.345, 4.142, 16.102], [4.139, 4.138, 23.096], [6.728, 2.39, 24.194], [5.255, 9.386, 22.805], [0.858, 6.082, 15.491], [9.553, 1.68, 19.822], [3.928, 0.466, 21.021], [1.273, 1.616, 18.042], [1.193, 4.294, 20.566], [6.651, 4.322, 15.798], [0.324, 7.635, 24.622], [10.15, 0.45, 18.358], [5.579, 0.638, 24.619], [9.391, 7.633, 23.094], [5.572, 4.138, 24.625], [7.648, 9.151, 20.414], [4.145, 0.64, 23.093], [2.764, 7.635, 24.564], [6.723, 5.887, 24.197], [5.26, 2.391, 22.804], [7.722, 5.296, 17.191], [5.252, 5.89, 22.81], [5.265, 0.628, 19.353], [2.733, 9.385, 22.608], [2.364, 5.94, 20.451], [2.572, 9.44, 20.53], [3.867, 7.687, 20.841], [1.476, 9.382, 24.189], [6.562, 7.448, 20.566], [7.985, 9.385, 22.609], [2.825, 9.426, 16.896], [0.322, 4.134, 24.623], [9.396, 0.634, 23.091], [6.726, 9.387, 24.191], [3.771, 4.138, 20.876], [8.613, 6.671, 15.866], [1.472, 5.882, 24.193], [6.161, 9.294, 18.964], [5.032, 7.583, 19.04], [5.154, 5.344, 13.886], [4.077, 5.301, 15.522], [9.711, 5.498, 14.841], [9.049, 0.915, 16.857], [4.581, 2.222, 12.698], [5.905, 7.293, 14.735], [0.758, 10.336, 13.938], [5.888, 1.579, 14.885], [5.009, 4.004, 19.383], [8.97, 6.255, 18.755], [3.841, 9.788, 13.06], [7.306, 2.186, 16.28], [1.688, 2.355, 20.478], [2.542, 5.742, 16.873], [1.124, 0.283, 20.493], [6.342, 8.741, 15.762], [6.157, 10.159, 12.152], [3.651, 9.728, 18.8], [3.761, 7.72, 17.219], [9.17, 7.622, 20.962], [7.689, 3.598, 18.414], [3.176, 5.742, 12.917], [3.787, 5.838, 19.02], [2.035, 1.16, 13.745]]}, "structure_after_r2SCAN": {"cell_angstrom": [10.5, 10.5, 30.0], "elements": "O Si O O Si O O O O O O O Si Si O O Si Si O O Si O O O O O O Si Si O Si Si O Si Si Si O Si O O O Si Si O O O O O Si Si O O Si Si O O O O O O Si O O O O Si O O O O Si O O O O Hf O O Hf O O O O O O O Hf O O O O O O Hf O O O O Hf O O O Hf Hf O O Hf Hf O O O O O O O O Hf O Hf O Hf Hf O Hf O Hf O Hf O Hf Hf O Hf O O Hf O Hf Hf O O Hf O Hf Ce O Te O O O Te O Te O O Ce Ce Ce O Te O O O O O O O O", "tags": "111010100010011100000100100111111011000101011111000100100001010010110010122222112211112221212122112212111122211111121222122221212111212122211211111111111111111111111111", "positions_angstrom": [[10.001, 8.487, 10.03], [0.716, 8.18, 11.09], [9.947, 2.248, 11.367], [10.174, 3.996, 5.373], [5.409, 2.602, 11.276], [6.128, 1.006, 5.851], [5.438, 1.463, 10.143], [4.032, 7.667, 8.475], [0.287, 7.834, 7.689], [8.171, 8.088, 8.039], [5.89, 1.467, 17.441], [9.475, 1.37, 5.764], [5.433, 10.312, 6.746], [3.193, 4.085, 9.709], [8.499, 0.491, 12.349], [7.31, 9.846, 14.405], [9.619, 8.668, 8.439], [2.504, 10.096, 7.007], [2.319, 4.42, 5.752], [2.261, 8.677, 6.205], [0.765, 8.012, 6.145], [7.003, 6.994, 10.134], [1.303, 0.606, 6.634], [10.314, 9.224, 5.534], [7.893, 8.294, 12.294], [5.412, 8.695, 6.428], [7.575, 3.194, 5.675], [2.377, 2.328, 17.11], [4.811, 9.271, 11.88], [2.567, 5.423, 10.395], [6.829, 7.146, 11.728], [8.376, 1.747, 11.286], [10.218, 4.283, 9.963], [4.936, 7.294, 7.17], [1.922, 5.603, 11.904], [0.609, 3.33, 10.905], [6.409, 2.52, 7.978], [6.594, 1.3, 9.039], [6.242, 6.45, 7.618], [1.994, 2.952, 10.065], [8.523, 5.543, 8.597], [7.491, 9.795, 12.78], [10.264, 0.127, 6.418], [8.036, 1.213, 9.777], [1.068, 4.209, 12.19], [0.712, 6.747, 11.867], [6.89, 5.784, 12.559], [5.31, 7.721, 12.005], [9.132, 2.937, 6.082], [0.816, 5.0, 6.006], [6.099, 10.469, 8.228], [2.14, 8.071, 10.363], [6.217, 2.586, 6.352], [9.75, 4.507, 8.471], [2.905, 1.235, 16.019], [9.269, 3.171, 7.686], [0.504, 5.069, 7.604], [4.152, 6.164, 6.294], [0.719, 6.55, 5.441], [4.331, 9.451, 10.376], [3.755, 4.588, 6.524], [3.312, 2.341, 18.481], [2.544, 9.824, 8.599], [3.454, 4.271, 8.088], [0.727, 9.403, 12.173], [7.463, 6.754, 8.61], [4.632, 3.834, 10.486], [7.078, 2.725, 11.654], [3.888, 0.28, 6.604], [4.923, 3.544, 6.026], [3.28, 8.702, 9.45], [9.679, 10.195, 7.881], [6.821, 0.74, 20.225], [2.415, 2.576, 22.275], [-0.311, 2.567, 22.47], [3.819, 7.817, 22.765], [2.447, 0.819, 24.226], [7.699, 0.819, 24.227], [7.577, 2.799, 19.93], [2.147, 3.813, 16.619], [-0.317, 6.064, 22.474], [7.693, 4.318, 24.241], [5.481, 2.647, 19.862], [6.005, 5.001, 20.105], [1.534, 9.456, 14.94], [4.553, 9.914, 15.529], [9.066, 4.314, 22.766], [2.443, 4.316, 24.236], [0.008, 0.812, 24.285], [0.793, 9.336, 17.812], [2.406, 6.062, 22.278], [1.011, 6.423, 18.31], [7.656, 6.062, 22.28], [7.652, 6.091, 20.183], [7.666, 2.578, 22.28], [-0.31, 9.562, 22.466], [8.783, 9.446, 18.691], [0.994, 7.917, 20.354], [1.157, 2.567, 23.858], [7.696, 7.815, 24.231], [6.11, 6.587, 17.741], [5.254, 7.822, 24.295], [3.978, 1.006, 14.059], [10.147, 7.835, 18.855], [8.634, 4.354, 20.688], [9.192, 4.415, 15.801], [3.819, 4.318, 22.765], [6.408, 2.57, 23.862], [4.936, 9.566, 22.474], [0.599, 6.398, 15.081], [9.234, 1.809, 19.519], [3.58, 0.686, 20.706], [1.01, 1.754, 17.766], [0.896, 4.463, 20.258], [6.532, 4.546, 15.453], [0.004, 7.815, 24.29], [9.903, 0.577, 18.096], [5.259, 0.818, 24.288], [9.071, 7.813, 22.762], [5.252, 4.318, 24.294], [7.342, 9.329, 20.094], [3.825, 0.82, 22.762], [2.444, 7.815, 24.233], [6.403, 6.067, 23.866], [4.94, 2.571, 22.473], [7.582, 5.498, 16.918], [4.932, 6.07, 22.479], [4.978, 0.823, 19.054], [2.414, 9.565, 22.277], [2.072, 6.105, 20.111], [2.256, 9.616, 20.201], [3.553, 7.862, 20.498], [1.156, 9.562, 23.858], [6.27, 7.632, 20.297], [7.666, 9.565, 22.278], [2.606, 9.641, 16.665], [0.002, 4.314, 24.292], [9.076, 0.814, 22.76], [6.406, 9.567, 23.86], [3.465, 4.292, 20.519], [8.399, 6.916, 15.59], [1.152, 6.062, 23.862], [5.807, 9.448, 18.684], [4.796, 7.666, 18.762], [5.118, 5.482, 13.907], [4.033, 5.439, 15.632], [9.452, 5.759, 14.504], [8.882, 1.054, 16.549], [4.498, 2.293, 12.553], [5.671, 7.534, 14.649], [0.61, 10.526, 13.707], [5.695, 1.78, 14.723], [4.698, 4.172, 19.003], [8.737, 6.394, 18.472], [3.818, 9.822, 12.988], [7.162, 2.35, 16.033], [1.454, 2.529, 20.161], [2.256, 5.958, 16.481], [0.806, 0.467, 20.193], [6.18, 8.929, 15.698], [6.133, 10.203, 12.045], [3.312, 10.072, 18.508], [3.488, 7.931, 17.02], [8.863, 7.802, 20.64], [7.48, 3.77, 18.076], [3.079, 5.793, 12.987], [3.523, 5.966, 18.688], [1.936, 1.262, 13.402]]}, "run_times": ["melt and quench of 2 cells with the learned potential PET-MAD, 64 runs (168 atoms): 3,313 to 7,117 s each on 4 vCPUs (AMD EPYC).", "r²SCAN relaxation, 127 runs (168 atoms): 425 to 18,325 s each on 16 vCPUs (AMD EPYC, Intel Xeon).", "HSE06 single point, 4 runs (168 atoms): 764 to 3,109 s each on 16 vCPUs (AMD EPYC, Intel Xeon)."]}